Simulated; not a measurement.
{"formula": "Y7Pd2Te2", "space_group": "Imm2", "property": "relaxed structure and formation energy", "method": {"name": "r²SCAN", "program": "dft", "known_error": "On alloys and other crystals with few anions or none in our tests, it missed measured formation enthalpies by 0.05 eV per atom and volumes by 1.5% on average. Its competing phases and elements may have used any of our builds. Put on one zero, their energies agreed within 0.13 meV per atom in nine of ten, but about one magnetic run in fifty ended in another state."}, "notes": ["A learned potential took the relaxation's first steps, and DFT finished it. No distortion of lower symmetry was looked for, except any that an order of spins or orbitals brings, so the crystal may be unstable against one.", "The values with spin–orbit coupling rest on a further run, with no atom moved and the spins started along c. All the others leave it out.", "The hull is built from a list of measured and predicted phases of these elements, in the same method. Most of those were relaxed by a learned potential and then loosely by DFT, which in a few left the potential's cell as it was.", "In our tests the cohesive energies of 22 transition metals missed by 0.4 eV per atom on average, and a compound carries its elements' errors in proportion.", "The states at the Fermi level are averaged over about 0.1 eV.", "A label such as Y1 counts that element's sites, in the structure's order.", "The formation energy is relative to hcp Y (ferromagnetic in r²SCAN, unlike the real metal; the moments lower that metal by about 40 meV per Y atom), fcc Pd (ferromagnetic in r²SCAN, unlike the real metal; the moments lower that metal by about 10 meV per Pd atom) and trigonal Te.", "Our list of phases has no other structure of this formula, so none was compared."], "caution": "Some of these results are doubtful; see the notes after them.", "structure": {"cell": {"a": 3.961, "b": 15.733, "c": 9.77}, "sites": [["Y", "2a", 0, 0, 0], ["Y", "4d", 0, 0.1267, 0.4147], ["Y", "4d", 0, 0.3148, 0.6203], ["Y", "4d", 0, 0.3573, 0.2663], ["Pd", "4d", 0, 0.2391, 0.9267], ["Te", "2a", 0, 0, 0.663], ["Te", "2b", 0, 0.5, 0.7589]], "relaxed_in": "r²SCAN", "before_relaxation": {"source": "a calculated one, made by putting other elements into a structure from the Materials Project or the Crystallography Open Database and relaxing it with the learned potential PET-OMat", "space_group": "Imm2", "cell": {"a": 3.968, "b": 15.746, "c": 9.72}, "sites": [["Y", "2a", 0, 0, 0], ["Y", "4d", 0, 0.1271, 0.415], ["Y", "4d", 0, 0.3163, 0.6207], ["Y", "4d", 0, 0.3581, 0.2622], ["Pd", "4d", 0, 0.2374, 0.9256], ["Te", "2a", 0, 0, 0.6624], ["Te", "2b", 0, 0.5, 0.7606]]}}, "values": {"formation_energy_eV_per_atom": -0.938, "energy_above_hull_meV_per_atom": 0, "cohesive_energy_eV_per_atom": 4.72, "band_gap_eV": 0.0, "states_at_fermi_level_per_eV_per_atom": 0.73, "unenhanced_sommerfeld_coefficient_mJ_per_K2_per_mol_of_atoms": 1.72, "density_g_per_cm3": 5.95, "volume_Å3_per_atom": 27.67, "magnetic_order": "ferromagnetic", "kind_of_order_is_decided_in_this_method": false, "net_moment_μB_per_formula_unit": 0.97, "formation_energy_with_spin_orbit_eV_per_atom": -0.934, "band_gap_with_spin_orbit_eV": 0.0, "states_at_fermi_level_with_spin_orbit_per_eV_per_atom": 0.73, "dimensions_of_bonding": 3, "is_polar": true, "nearest_neighbours_Å": {"Y–Pd": 2.87, "Y–Te": 3.14}, "neighbours": {"Y1": "3 Te (2 at 3.21 and 1 at 3.29 Å), 10 Y (4 at 3.71, 4 at 3.77 and 2 at 3.96 Å) and 2 Pd at 3.83 Å", "Y2": "2 Pd at 2.90 Å, 3 Te (1 at 3.14 and 2 at 3.20 Å) and 3 Y (1 at 3.58 and 2 at 3.61 Å)", "Y3": "3 Pd (2 at 2.87 and 1 at 3.22 Å, the nearest two 87° apart), 1 Te at 3.21 Å and 8 Y at 3.52 to 3.71 Å", "Y4": "3 Pd (2 at 2.95 and 1 at 3.80 Å), 2 Te at 3.16 Å and 5 Y (1 at 3.52, 2 at 3.64 and 2 at 3.77 Å)", "Pd": "9 Y (7 at 2.87 to 3.22 and 2 at 3.80 to 3.83 Å)", "Te1": "7 Y (2 at 3.14, 4 at 3.16 and 1 at 3.29 Å)", "Te2": "8 Y (4 at 3.20 and 4 at 3.21 Å)"}, "shortest_distances_of_other_pairs_Å": {"Pd–Pd": 3.96}, "lowest_mixture_of_other_formulas": [{"formula": "Y6PdTe2", "space_group": "Pnma", "share_of_atoms": 0.818, "formation_energy_eV_per_atom": -0.923, "structure_is_from": "the Materials Project"}, {"formula": "YPd", "space_group": "Cmcm", "share_of_atoms": 0.182, "formation_energy_eV_per_atom": -0.921, "structure_is_from": "the Materials Project"}], "energy_above_that_mixture_meV_per_atom": -16}, "notes_on_the_results": {"notes": ["Through its 1 to 3 Te, each Y shares a face with 0 to 1 Y, edges with 0 to 2 Y, and corners with 7 to 16 Y (Y–Te–Y 69 to 143°). That count leaves out Pd.", "The relaxed crystal is itself among the listed phases, one built by analogy with a form of Dy₇Pd₂Te₂.", "The magnetic order is undecided, since the lowest states are too close to rank with confidence. DFT often gives a metal weak moments that the real one lacks, so this one's may not be real."]}, "run_times": {"relaxation_and_ground_state": ["The learned potential PET-MAD, first guess at the structure, which DFT may not use (11 atoms): 18 s on 4 vCPUs (AMD EPYC).", "r²SCAN single point, 6 runs (11 atoms): from 21 s (135 k-points, light settings) to 79 s (135 k-points, spin-polarised, light settings) on 4 vCPUs (AMD EPYC), summing to 6.2 min.", "r²SCAN single point, 7 runs: from 20 s (11 atoms, 320 k-points) to 2.7 min (22 atoms, 80 k-points, spin-polarised, light settings) on 16 vCPUs (AMD EPYC), summing to 7.4 min.", "r²SCAN relaxation, 2 runs (11 atoms, 144 k-points): 17 s (5 steps) and 89 s (spin-polarised, 7 steps) on 16 vCPUs (AMD EPYC).", "r²SCAN single point with band energies (11 atoms, 320 k-points, bands at 160 k-points, spin-polarised): 1.8 min on 16 vCPUs (AMD EPYC).", "r²SCAN single point with density of states (11 atoms, 81 k-points, 648-point k-mesh for the density of states, spin-polarised): 36 s on 16 vCPUs (AMD EPYC).", "r²SCAN+SOC single point with density of states (11 atoms, 81 k-points, 648-point k-mesh for the density of states): 99 s on 16 vCPUs (AMD EPYC).", "Together these used 4.0 vCPU-hours."]}}